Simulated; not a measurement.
{"formula": "LaZrRh", "space_group": "P4/nmm", "property": "orbital make-up of the electronic states", "method": {"name": "r²SCAN, with Löwdin's projections of the states", "program": "our DFT code", "known_error": "In our tests on 61 crystals, our DFT code and VASP agreed within 0.05 eV on a centre and 1 point on a share nine times in ten, but another choice of orbitals often changes a share by 10 to 60% of itself, and typically moves a centre by 0.1 eV, or by 0.3 for an early metal's d and 0.7 for a metal's p."}, "notes": ["Our DFT code projects the states on free atoms' orbitals, made orthogonal by Löwdin's method, and our own script averages over energy, so counts and shares are approximate.", "A shell's centre is the mean energy of the middle 80% of its filled states, over all its element's atoms, and its marks are the means around their 10% and 90% points. Its count includes its share of the bonds, so a formally empty shell has one too.", "Energies are from the Fermi level, and states are counted down to −12 eV, or −17 for La 5d and Zr 4d. A shell may have gaps between its marks, so its centre is a mean and needn't be a level. Weight in a distant band can pull a mark far out, and the centre too.", "Densities of states are of both spins, and are converged to about 5%, except beside narrow peaks and in dips. Those at the Fermi level are averaged over about 0.1 eV, so beside a steep edge they take in its tail.", "The rest of the states lies in shells that aren't named, such as most elements' outer s, or in no orbital, as between the atoms. Most metals' empty p shells aren't projected on, so their neighbours' counts and shares take in part of that weight.", "The d shell of La is wide enough to take in part of the neighbours' states, so its weight in the filled states and at the Fermi level can be too high.", "The f shell of La is empty in the free atom, so its count is mixed in from other states, and its weight in the filled states and at the Fermi level depends much on the projection."], "values": {"filled_shells": {"La 5d": {"electrons_per_atom": 2.3, "centre_eV": -1.58, "lower_mark_eV": -3.5, "upper_mark_eV": -0.2}, "La 4f": {"electrons_per_atom": 0.1, "centre_eV": -1.78, "lower_mark_eV": -3.3, "upper_mark_eV": -0.2}, "Zr 4d": {"electrons_per_atom": 2.9, "centre_eV": -2.13, "lower_mark_eV": -3.7, "upper_mark_eV": -0.3}, "Rh 4d": {"electrons_per_atom": 8.3, "centre_eV": -2.94, "lower_mark_eV": -3.6, "upper_mark_eV": -2.1}}, "states_at_the_fermi_level_per_eV_per_atom": 0.97, "mean_states_per_eV_per_atom_in_ranges_from_the_fermi_level": {"−1.5 to 0 eV": 0.83, "−0.3 to 0 eV": 0.95, "0 to 0.3 eV": 0.86, "0 to 1.5 eV": 1.07}, "shares_at_the_fermi_level_percent": {"La 5d": 39, "Zr 4d": 31, "Rh 4d": 9, "La 4f": 3, "the rest": 19}, "states_at_the_fermi_level_per_eV_per_atom_of_its_element": {"La 5d": 1.13, "La 4f": 0.094, "Zr 4d": 0.9, "Rh 4d": 0.25}}, "structure": {"origin_choice": 2, "cell": {"a": 4.727, "c": 6.637}, "sites": [["La", "2c", 0.25, 0.25, 0.3829], ["Zr", "2a", 0.75, 0.25, 0], ["Rh", "2c", 0.25, 0.25, 0.8064]], "relaxed_in": "r²SCAN", "starting_structure": "a calculated one from the Open Quantum Materials Database"}, "ground_state": {"method": "r²SCAN", "program": "our DFT code", "energy_above_hull_meV_per_atom": 0, "magnetic_order": "none"}, "notes_on_the_results": {"notes": ["Within 1.5 eV of the Fermi level the density of states, per eV and atom and averaged over about 0.1 eV, is highest (2.22) at +1.35 eV. Within 1.5 eV of the Fermi level it is lowest (0.38) at the lower end of that range."]}, "run_times": {"this_property": ["Our DFT code, r²SCAN single point with density of states (6 atoms, 384 k-points, 1,960-point k-mesh for the density of states): 38 s on 4 vCPUs (AMD EPYC)."]}}